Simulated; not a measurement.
{"formula": "BaPd2Sb2", "space_group": "I4/mmm", "property": "orbital make-up of the electronic states", "method": {"name": "r²SCAN+rVV10, with Löwdin's projections of the states", "program": "our DFT code", "known_error": "In our tests on 61 crystals, our DFT code and VASP agreed within 0.05 eV on a centre and 1 point on a share nine times in ten, but another choice of orbitals often changes a share by 10 to 60% of itself, and typically moves a centre by 0.1 eV, or by 0.3 for an early metal's d and 0.7 for a metal's p."}, "notes": ["Our DFT code projects the states on free atoms' orbitals, made orthogonal by Löwdin's method, and our own script averages over energy, so counts and shares are approximate.", "A shell's centre is the mean energy of the middle 80% of its filled states, over all its element's atoms, and its marks are the means around their 10% and 90% points. Its count includes its share of the bonds, so a formally empty shell has one too.", "Energies are from the Fermi level, and states are counted down to −12 eV, or −17 for Ba 5p, Sb 5s and Sb 5p. A shell may have gaps between its marks, so its centre is a mean and needn't be a level. Weight in a distant band can pull a mark far out, and the centre too.", "Densities of states are of both spins, and are converged to about 5%, except beside narrow peaks and in dips. Those at the Fermi level are averaged over about 0.1 eV, so beside a steep edge they take in its tail.", "The rest of the states lies in shells that aren't named, such as most elements' outer s, or in no orbital, as between the atoms. Most metals' empty p shells aren't projected on, so their neighbours' counts and shares take in part of that weight.", "The empty d shell of Ba is projected on for the shares, and not for the counts.", "The d shell of Ba is wide enough to take in part of the neighbours' states, so its weight at the Fermi level can be too high.", "These states are calculated without spin–orbit coupling, which would split Ba 5p and Sb 5p."], "caution": "The crystal's structure or ground state is in some doubt; see the notes after the results.", "values": {"filled_shells": {"Ba 5p": {"electrons_per_atom": 6.0, "centre_eV": -13.49, "lower_mark_eV": -13.7, "upper_mark_eV": -12.7}, "Pd 4d": {"electrons_per_atom": 9.4, "centre_eV": -3.11, "lower_mark_eV": -4.5, "upper_mark_eV": -1.4}, "Sb 5s": {"electrons_per_atom": 1.7, "centre_eV": -9.7, "lower_mark_eV": -10.9, "upper_mark_eV": -4.3}, "Sb 5p": {"electrons_per_atom": 3.7, "centre_eV": -3.24, "lower_mark_eV": -5.6, "upper_mark_eV": -0.6}}, "states_at_the_fermi_level_per_eV_per_atom": 0.39, "mean_states_per_eV_per_atom_in_ranges_from_the_fermi_level": {"−1.5 to 0 eV": 0.66, "−0.3 to 0 eV": 0.42, "0 to 0.3 eV": 0.39, "0 to 1.5 eV": 0.35}, "shares_at_the_fermi_level_percent": {"Sb 5p": 41, "Pd 4d": 29, "Ba 5d": 19, "Sb 5s": 4, "the rest": 7}, "states_at_the_fermi_level_per_eV_per_atom_of_its_element": {"Ba 5d": 0.37, "Pd 4d": 0.28, "Sb 5s": 0.041, "Sb 5p": 0.4}}, "structure": {"cell": {"a": 4.715, "c": 11.056}, "sites": [["Ba", "2a", 0, 0, 0], ["Pd", "4d", 0, 0.5, 0.25], ["Sb", "4e", 0, 0, 0.3653]], "relaxed_in": "r²SCAN+rVV10", "starting_structure": "a calculated one from the Materials Project"}, "ground_state": {"method": "r²SCAN+rVV10", "program": "our DFT code", "energy_above_hull_meV_per_atom": 12, "magnetic_order": "none"}, "notes_on_the_results": {"notes": ["Within 1.5 eV of the Fermi level the density of states, per eV and atom and averaged over about 0.1 eV, is highest (0.92) at −1.25 eV. It stays above half of that from −1.83 to −0.23 eV. Within 1.5 eV of the Fermi level it is lowest (0.26) at +0.75 eV.", "The remaining notes are on the crystal's structure and ground state.", "The crystal lies 12 meV per atom above another structure of this formula, one from the Materials Project in space group P4/nmm."]}, "run_times": {"this_property": ["Our DFT code, r²SCAN+rVV10 single point with density of states, 2 runs (5 atoms, 8×8×8 k-mesh, 15×15×15 k-mesh for the density of states): 6 to 9 s each on 16 vCPUs (AMD EPYC).", "Of these, the runs added for the analysis of the shells (methods run: r²SCAN+rVV10) used 2.4 vCPU-minutes.", "Of these, the runs added for the analysis of the Fermi level (methods run: r²SCAN+rVV10) used 96 vCPU-seconds.", "A calculation may also rest on runs that weren't added for it."]}}